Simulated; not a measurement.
{"formula": "EuCu2Ge2", "space_group": "I4/mmm", "property": "orbital make-up of the electronic states", "method": {"name": "r²SCAN, with Löwdin's projections of the states", "program": "our DFT code", "known_error": "In our tests on 61 crystals, our DFT code and VASP agreed within 0.05 eV on a centre and 1 point on a share nine times in ten, but another choice of orbitals often changes a share by 10 to 60% of itself, and typically moves a centre by 0.1 eV, or by 0.3 for an early metal's d and 0.7 for a metal's p."}, "notes": ["Our DFT code projects the states on free atoms' orbitals, made orthogonal by Löwdin's method, and our own script averages over energy, so counts and shares are approximate.", "A shell's centre is the mean energy of the middle 80% of its filled states, over all its element's atoms, and its marks are the means around their 10% and 90% points. Its count includes its share of the bonds, so a formally empty shell has one too.", "Energies are from the Fermi level, and states are counted down to −12 eV, or −17 for Eu 5d, Ge 4s and Ge 4p. A shell may have gaps between its marks, so its centre is a mean and needn't be a level. Weight in a distant band can pull a mark far out, and the centre too.", "Densities of states are of both spins, and are converged to about 5%, except beside narrow peaks and in dips. Those at the Fermi level are averaged over about 0.1 eV, so beside a steep edge they take in its tail.", "The rest of the states lies in shells that aren't named, such as most elements' outer s, or in no orbital, as between the atoms. Most metals' empty p shells aren't projected on, so their neighbours' counts and shares take in part of that weight.", "The d shell of Eu is wide enough to take in part of the neighbours' states, so its weight in the filled states and at the Fermi level can be too high.", "These states are calculated without spin–orbit coupling, which would split Eu 4f.", "The remaining notes are on the crystal's structure and ground state.", "r²SCAN puts Eu's filled 4f levels too high, which narrows the gap of a compound of divalent Eu or closes it, and its volume can be 5% too small. It also binds trivalent Eu too weakly, by about 0.6 eV for each Eu atom beyond its usual error, in our test against measurement.", "r²SCAN can choose the wrong magnetic order in a metal."], "structure": {"cell": {"a": 4.171, "c": 10.149}, "sites": [["Eu", "2a", 0, 0, 0], ["Cu", "4d", 0, 0.5, 0.25], ["Ge", "4e", 0, 0, 0.3758]], "relaxed_in": "r²SCAN", "starting_structure": "a calculated one from the Materials Project"}, "values": {"filled_shells": {"Eu 5d": {"electrons_per_atom": 1.9, "centre_eV": -3.41, "lower_mark_eV": -9.5, "upper_mark_eV": -0.5}, "Eu 4f": {"electrons_per_atom": 6.8, "centre_eV": -0.34, "lower_mark_eV": -0.5, "upper_mark_eV": -0.2}, "Cu 3d": {"electrons_per_atom": 9.7, "centre_eV": -3.36, "lower_mark_eV": -4.3, "upper_mark_eV": -2.2}, "Ge 4s": {"electrons_per_atom": 1.4, "centre_eV": -8.92, "lower_mark_eV": -10.6, "upper_mark_eV": -3.4}, "Ge 4p": {"electrons_per_atom": 3.1, "centre_eV": -3.09, "lower_mark_eV": -6.0, "upper_mark_eV": -0.8}}, "states_at_the_fermi_level_per_eV_per_atom": 0.5, "mean_states_per_eV_per_atom_in_ranges_from_the_fermi_level": {"−1.5 to 0 eV": 1.35, "−0.3 to 0 eV": 1.82, "0 to 0.3 eV": 0.39, "0 to 1.5 eV": 0.24}, "shares_at_the_fermi_level_percent": {"Eu 4f": 44, "Ge 4p": 25, "Eu 5d": 14, "Cu 3d": 9, "Ge 4s": 3, "the rest": 5}, "states_at_the_fermi_level_per_eV_per_atom_of_its_element": {"Eu 5d": 0.36, "Eu 4f": 1.11, "Cu 3d": 0.11, "Ge 4s": 0.038, "Ge 4p": 0.32}}, "ground_state": {"method": "r²SCAN", "program": "our DFT code", "energy_above_hull_meV_per_atom": 0, "magnetic_order": "antiferromagnetic"}, "notes_on_the_results": {"notes": ["Within 1.5 eV of the Fermi level the density of states, per eV and atom and averaged over about 0.1 eV, is highest (4.83) at −0.35 eV. It stays above half of that from −0.47 to −0.18 eV. Within 1.5 eV of the Fermi level it is lowest (0.14) at +1.20 eV."]}, "run_times": {"this_property": ["Our DFT code, r²SCAN single point with density of states (10 atoms, 9×9×9 k-mesh, 17×17×17 k-mesh for the density of states, spin-polarised): 4.4 min on 16 vCPUs (AMD EPYC)."]}}